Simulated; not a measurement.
{"formula": "Ba2WO5", "space_group": "Pnma", "property": "effective masses", "method": {"name": "r²SCAN without spin–orbit coupling or phonons, as the bare bands' conductivity masses, averaged over each edge's carriers at 300 K", "program": "The DFT code and BoltzTraP2 26.3.1"}, "notes": ["A carrier's mass is the harmonic mean over directions.", "The distance to the next band is the least at one k-point, among the states within 0.1 eV of the edge.", "Coordinates of k are in the reciprocal axes of the conventional cell.", "The remaining notes are on the crystal's structure and ground state.", "In a wide-gap oxide of Ti, V, Nb, Ta, Mo or W, the gap in r²SCAN is typically 0 to 15% below the measured edge of absorption, by our tests."], "caution": "Some of these results are doubtful; see the notes after them.", "values": {"electron_mass_mₑ": 1.6, "electron_masses_by_direction_mₑ": {"along b": 0.57, "along a": 6.9, "along c": 25}, "electron_density_of_states_mass_mₑ": 4.6, "effective_density_of_conduction_states_at_300_K_per_cm3": 2.5e+20, "conduction_bottom_at": "zone-boundary point k = (0.5, 0, 0.5)", "distance_to_the_next_conduction_band_eV": 0.0, "hole_mass_mₑ": 6.1, "hole_masses_by_direction_mₑ": {"along b": 4.0, "along a": 6.9, "along c": 10}, "hole_density_of_states_mass_mₑ": 9.9, "effective_density_of_valence_states_at_300_K_per_cm3": 7.8e+20, "valence_top_at": "near k = (0, 0.39, 0)", "distance_to_the_next_valence_band_eV": 0.0}, "structure": {"cell": {"a": 7.422, "b": 5.736, "c": 11.533}, "sites": [["Ba", "4c", 0.0218, 0.25, 0.2143], ["Ba", "4c", 0.3229, 0.25, 0.9158], ["W", "4c", 0.322, 0.25, 0.5657], ["O", "4a", 0, 0, 0], ["O", "4c", 0.2251, 0.25, 0.4092], ["O", "4c", 0.4734, 0.25, 0.6947], ["O", "8d", 0.1768, 0.0103, 0.6143]], "relaxed_in": "r²SCAN", "starting_structure": "a calculated one from the Materials Project"}, "ground_state": {"method": "r²SCAN", "program": "dft", "energy_above_hull_meV_per_atom": 0, "magnetic_order": "none"}, "notes_on_the_results": {"notes": ["Two bands meet at the conduction bottom."], "on_the_method": {"known_error": "We have no test on bands as narrow as its holes', whose masses depend strongly on the functional, and whose real carriers often hop as small polarons, while in our tests the electrons' masses of 12 semiconductors were 8% off HSE06's."}}, "run_times": {"this_property": ["r²SCAN single point with band energies, 5 runs (32 atoms, 16 k-points): from 10 s (bands at 28 k-points) to 2.0 min (bands at 320 k-points) on 16 vCPUs, summing to 4.5 min.", "r²SCAN single point with band energies (32 atoms, 16 k-points, bands at 1 k-point): 19 s on 4 vCPUs (AMD EPYC).", "BoltzTraP2, band interpolation and Boltzmann transport (32 atoms, 12 bands, 415 irreducible k-points): 4 s on 4 vCPUs (Intel Xeon).", "Together these used 73 vCPU-minutes."]}}